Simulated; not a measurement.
{"formula": "AcCO", "space_group": "C2/m", "property": "relaxed structure and formation energy", "method": {"name": "r²SCAN", "program": "dft", "known_error": "On oxides and halides in our tests, it missed measured formation enthalpies by 0.07 eV per atom and volumes by 1% on average."}, "notes": ["A learned potential took the relaxation's first steps, and DFT finished it. No distortion of lower symmetry was looked for, except any that an order of spins or orbitals brings, so the crystal may be unstable against one.", "The values with spin–orbit coupling rest on a further run, with no atom moved. All the others leave it out.", "The hull is built from a list of measured and predicted phases of these elements, in the same method. Most of those were relaxed by a learned potential and then loosely by DFT, which in a few left the potential's cell as it was.", "The formation energy is relative to fcc Ac, graphite and O₂ molecules.", "Our list of phases has no other structure of this formula, so none was compared.", "Actinium has no stable isotope, so this crystal is radioactive.", "The gap in r²SCAN is typically 20 to 30% too narrow, by our tests."], "values": {"formation_energy_eV_per_atom": -2.091, "energy_above_hull_meV_per_atom": 0, "cohesive_energy_eV_per_atom": 6.75, "band_gap_eV": 3.65, "gap_is_direct": true, "least_direct_gap_eV": 3.65, "density_g_per_cm3": 7.33, "volume_Å3_per_atom": 19.25, "magnetic_order": "none", "formation_energy_with_spin_orbit_eV_per_atom": -2.087, "band_gap_with_spin_orbit_eV": 3.58, "least_direct_gap_with_spin_orbit_eV": 3.64, "dimensions_of_bonding": 3, "is_polar": false, "nearest_neighbours_Å": {"C–C": 1.25, "Ac–O": 2.49}, "neighbours": {"Ac": "4 O (1 at 2.49, 1 at 2.51 and 2 at 2.52 Å) and 3 C (2 at 2.93 and 1 at 2.96 Å) [1 more C at 3.29 Å]", "C": "1 C at 1.25 Å and 3 Ac (2 at 2.93 and 1 at 2.96 Å)", "O": "4 Ac (1 at 2.49, 1 at 2.51 and 2 at 2.52 Å)"}, "shortest_distances_of_other_pairs_Å": {"Ac–Ac": 3.98}, "lowest_mixture_of_other_formulas": [{"formula": "Ac2O3", "space_group": "P-3m1", "share_of_atoms": 0.556, "formation_energy_eV_per_atom": -3.6, "structure_is_from": "the Materials Project"}, {"formula": "AcC2", "space_group": "Immm", "share_of_atoms": 0.25, "formation_energy_eV_per_atom": -0.262, "structure_is_from": "our own calculations"}, {"formula": "AcC6", "space_group": "P6/mmm", "share_of_atoms": 0.194, "formation_energy_eV_per_atom": -0.116, "structure_is_from": "our own calculations"}], "energy_above_that_mixture_meV_per_atom": -3}, "structure": {"cell": {"a": 7.339, "b": 4.167, "c": 7.582, "beta": 94.96}, "sites": [["Ac", "4i", 0.1828, 0, 0.2094], ["C", "4i", 0.4632, 0, 0.5714], ["O", "4i", 0.1542, 0, 0.8801]], "relaxed_in": "r²SCAN", "before_relaxation": {"source": "a guess, made by putting other elements into another crystal's structure, and relaxing or resizing it with learned potentials", "space_group": "C2/m", "cell": {"a": 7.27, "b": 4.115, "c": 7.51, "beta": 94.59}, "sites": [["Ac", "4i", 0.1826, 0, 0.211], ["C", "4i", 0.4634, 0, 0.5728], ["O", "4i", 0.1546, 0, 0.8785]]}}, "notes_on_the_results": {"notes": ["Through its 3 C and 4 O, Ac shares edges with 9 Ac.", "The relaxed crystal is itself among the listed phases, one built by analogy with a form of LaCO.", "No moments survive from a start with parallel spins.", "The band gap is direct, at the zone-boundary point k = (0, 0, 0.5). Here k is in the reciprocal axes of the conventional cell."]}, "run_times": {"relaxation_and_ground_state": ["The learned potential PET-MAD, first guess at the structure, which DFT may not use (6 atoms): 10 s on 4 vCPUs (AMD EPYC).", "r²SCAN single point, 3 runs (6 atoms): from 4 s (50 k-points) to 42 s (96 k-points, spin-polarised) on 4 vCPUs, summing to 68 s.", "r²SCAN relaxation (6 atoms, 96 k-points, 9 steps): 66 s on 4 vCPUs (Intel Xeon).", "r²SCAN single point with band energies, 2 runs (6 atoms, 96 k-points): 8 s (bands at 21 k-points) and 19 s (bands at 164 k-points) on 4 vCPUs (Intel Xeon).", "r²SCAN+SOC single point with band energies (6 atoms, 50 k-points, bands at 13 k-points): 22 s on 4 vCPUs (AMD EPYC).", "Together these used 13 vCPU-minutes."]}}